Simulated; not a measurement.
{"formula": "GeSb4Te6S", "space_group": "P-3m1", "property": "refractive index and optical absorption", "method": {"name": "r²SCAN with spin–orbit coupling, by independent particles, with the shift that would give HSE06's gap without the coupling, and without excitons, local fields or phonons", "program": "dft"}, "notes": ["Optical spectrum by independent particles, in the DFT code with r²SCAN and spin–orbit coupling, on the structure that r²SCAN+rVV10 relaxed, without excitons, local fields or phonons. Each transition is smeared by 0.1 eV, which limits how well an onset is placed.", "The remaining notes are on the crystal's structure and ground state.", "Without spin–orbit coupling, a narrow gap in r²SCAN+rVV10 of a compound of Sb, Te, Hg or Tl can be too wide as well as too narrow.", "With spin–orbit coupling a gap in r²SCAN+rVV10 is usually too narrow, so it needn't be nearer the real one than the gap without."], "caution": "Some of these results are doubtful; see the notes after them.", "structure": {"cell": {"a": 4.217, "c": 23.745}, "sites": [["Ge", "1a", 0, 0, 0], ["Sb", "2d", "1/3", "2/3", 0.1566], ["Sb", "2d", "1/3", "2/3", 0.4313], ["Te", "2c", 0, 0, 0.229], ["Te", "2d", "1/3", "2/3", 0.6412], ["Te", "2d", "1/3", "2/3", 0.9288], ["S", "1b", 0, 0, 0.5]], "relaxed_in": "r²SCAN+rVV10", "starting_structure": "a calculated one, made by putting other elements into a structure from the Materials Project or the Crystallography Open Database and relaxing it with the learned potential PET-OMat"}, "values": {"refractive_index_at_589_nm": null, "onset_of_direct_absorption_at_1_per_μm_eV": null}, "ground_state": {"method": "r²SCAN+rVV10", "program": "dft", "energy_above_hull_meV_per_atom": 18, "magnetic_order": "none"}, "notes_on_the_results": {"notes": ["Since the unshifted direct gap with the coupling is so narrow, none of the figures in these notes is given as a value.", "Every transition is moved up by 0.13 eV, which without the coupling would make the least direct gap 0.49 eV, as in HSE06. The coupling narrows r²SCAN's least direct gap by 0.32 eV, to 0.04 eV, which the shift makes 0.17 eV. The band gap is taken as 0.17 eV too, since the change in r²SCAN's would leave the one in HSE06 at 0.21 eV, above that direct gap.", "Averaged over polarisations, absorption reaches 1 per μm (10⁴ cm⁻¹) at 0.25 eV, which is 0.08 eV above the band gap of 0.17 eV, and 10 per μm at 0.90 eV. At 589 nm (2.10 eV) it is 116 per μm.", "Some polarisation reaches 1 per μm at 0.21 eV, and at 0.57 eV all of them do, a spread of 0.36 eV. By axis, it is first reached at 0.21 eV across c and 0.57 eV along c.", "Up to 7 eV, the mean ε₂, smoothed by 0.1 eV, has a peak of 57 at 2.0 eV.", "With the ions held, the mean permittivity is 42.04 in the static limit, for a long-wave index of 6.48 and a birefringence of 1.240. At 589 nm the mean refractive index is 5.09 (4.61 across c and 5.92 along c), with a birefringence of 1.307. That photon's energy lies above the direct gap, so the index there is the real part of a complex one, and can change fast with the wavelength. The mean index doesn't rise from 656 nm to 486, where it is 6.24 and 3.44, so it has no Abbe number.", "Sunlight (AM1.5G) offers 69.0 mA/cm² above the band gap of 0.17 eV, of which a film 500 nm thick on a mirror, with no reflection at its front, absorbs 68.0. With only the radiative loss of a perfect absorber with that gap, the film's efficiency would be 0.9%.", "Without the coupling, by the same functional and shift, absorption would reach 1 per μm at 0.60 eV, which is 0.12 eV above its band gap of 0.48 eV; at 589 nm the absorption would be 123 per μm and the index 5.60; the film's efficiency would be 12.9%.", "Local fields would lower the index and the absorption most for light polarised perpendicular to its layers. The shift exceeds the unshifted direct gap with the coupling, so the strength of the absorption near the edge is uncertain. With the coupling the unshifted direct gap is under 0.15 eV. In this sum one k-point at so narrow a gap stands for its whole cell of the mesh, or is missed, so the absorption near the edge and the permittivity can be out several times over."], "on_the_method": {"known_error": "Our tests don't cover a spectrum that fails its checks."}}, "run_times": {"this_property": ["r²SCAN single point, 2 runs (12 atoms): 8 s (36 k-points) and 16 s (144 k-points) on 4 vCPUs (AMD EPYC).", "r²SCAN single point with band energies (12 atoms, 144 k-points, bands at 71 k-points): 14 s on 16 vCPUs (AMD EPYC).", "r²SCAN single point with band energies, 2 runs (12 atoms, 144 k-points): 19 s (bands at 15 k-points) and 22 s (bands at 27 k-points) on 4 vCPUs (AMD EPYC).", "HSE06 single point with band energies, 4 runs (12 atoms, 98 k-points): from 66 s (bands at 5 k-points) to 1.7 min (bands at 9 k-points) on 16 vCPUs, summing to 5.5 min.", "r²SCAN+SOC single point with band energies (12 atoms, 98 k-points, with a search for the band edges over many further k-points): 15 s on 16 vCPUs (AMD EPYC).", "r²SCAN+SOC ground state and band symmetries (12 atoms, 72 k-points): 81 s on 16 vCPUs (AMD EPYC).", "r²SCAN+SOC single point with independent-particle optics (12 atoms, 144 k-points, 3,888-point k-mesh for the optics, 306 bands): 17 min on 16 vCPUs (AMD EPYC).", "r²SCAN single point with independent-particle optics (12 atoms, 144 k-points, 3,888-point k-mesh for the optics, 153 bands): 87 s on 16 vCPUs (AMD EPYC).", "r²SCAN single point with independent-particle optics (12 atoms, 144 k-points, 153 bands, k·p interpolation between the k-points): 78 s on 4 vCPUs (AMD EPYC).", "Together these used 7.0 vCPU-hours."]}}